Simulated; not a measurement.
{"formula": "CaIn2O4", "space_group": "Fd-3m", "property": "electric field gradients and quadrupole couplings", "method": {"name": "r²SCAN", "program": "dft", "known_error": "In our tests on 74 crystals, 83 quadrupole couplings of various elements lay typically 10% from the measured ones, and within 25% four times in five, though small ones can be far off."}, "notes": ["The gradients are for atoms at rest. Vzz is the tensor's principal value of largest size. A coupling is the size of eQVzz/h, for the isotope's tabulated quadrupole moment Q (Stone, IAEA, INDC(NDS)-0833, 2021).", "Spin–orbit coupling is left out, which can move the gradients at and beside In. In our tests it moved some heavy elements' by next to nothing, and Bi's in Bi₂Se₃ by over half.", "The remaining notes are on the crystal's structure and ground state.", "The gap in r²SCAN is typically 20 to 30% too narrow, by our tests."], "caution": "The crystal's structure or ground state is in some doubt; see the notes after the results.", "structure": {"origin_choice": 2, "cell": {"a": 9.28}, "sites": [["Ca", "8a", 0.125, 0.125, 0.125], ["In", "16d", 0.5, 0.5, 0.5], ["O", "32e", 0.264, 0.264, 0.264]], "relaxed_in": "r²SCAN", "starting_structure": "a calculated one from the Materials Project"}, "values": {"sites": {"Ca": {"Vzz_1e21_V_per_m2": 0.0}, "In": {"Vzz_1e21_V_per_m2": -6.19, "asymmetry": 0.0, "Vzz_axis": "along ⟨111⟩", "isotope": "115In", "quadrupole_coupling_size_MHz": 116, "highest_NQR_line_MHz": 19.3}, "O": {"Vzz_1e21_V_per_m2": -3.62, "asymmetry": 0.0, "isotope": "17O", "quadrupole_coupling_size_MHz": 2.24, "highest_NQR_line_MHz": 0.673}}}, "ground_state": {"method": "r²SCAN", "program": "dft", "energy_above_hull_meV_per_atom": 16, "magnetic_order": "none"}, "notes_on_the_results": {"notes": ["Among the atoms of In, Vzz lies along 4 different directions.", "By Löwdin's projections, In's p orbital along the axis of Vzz holds 0.41 electrons, and the two across it 0.39 each on average. These counts move charge from anions to cations, so they compare only between sites with like neighbours, and to about 0.03 electron. In our tests an imbalance of under 0.2 electron followed the gradient poorly.", "The remaining notes are on the crystal's structure and ground state.", "The crystal lies 16 meV per atom above another structure of this formula, one built by analogy with a form of SrIn₂O₄, in space group Pnma."]}, "run_times": {"this_property": ["r²SCAN single point with electric field gradients (14 atoms, 6×6×6 k-mesh): 6 s on 4 vCPUs (AMD EPYC).", "r²SCAN single point (14 atoms, 6×6×6 k-mesh): 7 s on 4 vCPUs (AMD EPYC).", "Together these used 52 vCPU-seconds."]}}